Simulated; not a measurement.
{"material": "amorphous Si₅₄Al₂₃Zr₂₃ oxynitride with 9% N", "family": "silicate glasses and oxynitrides", "design": {"base": "Si", "second": "Zr", "second_percent": 23, "third": "Al", "third_percent": 23, "fourth": null, "fourth_percent": 0, "nitrogen": 9}, "nominal_atomic_percent": {"Al": 8.2, "N": 5.79, "O": 58.54, "Si": 19.26, "Zr": 8.2}, "method": "One cell of this glass, which learned potentials quenched from the melt and DFT then relaxed. One cell's values scatter about the glass's. Springs kept the hot anions from pairing. So fast a quench leaves more disorder than a real glass has, and the composition may really crystallise or unmix. VASP then calculated the cells in r²SCAN+rVV10 at one k-point, without spin. A cell counts as relaxed if no force is over 0.15 eV/Å. A learned potential proposes how the ions follow a strain or a field, and directions in which it slides are pinned. That can leave one cell's modulus a fifth too high. The moduli are Voigt's averages, an upper bound. Neighbours are counted within 1.32 times the cation's usual distance to its three nearest anions, and their means are over the cations. The mean bond length averages each kind of bond's median. The formation energy is from the elements' crystals and molecules, whose runs had their own cutoff and k-meshes, with no correction. The electrons' responses are plain r²SCAN's. The spectrum is of independent electrons on a finer mesh, with the empty bands raised by HSE06's shift. Tauc's line is fitted where α is 30,000 to 200,000 per cm, and no gap is given where it ends well below the cells' lowest transitions. The index is at 633 nm, from ε∞ in a finite field, with that spectrum's dispersion.", "check_against_measurements": {"summary": "Against measurements on dense films and bulk glasses of oxides and oxynitrides, this method's mean error, and its root-mean-square error in a change, were: density 1% low and 5% (45 cases); Young's modulus 18% low and 21% (29 cases); index 1% high and 3% (34 cases); dielectric constant κ 3% low and 37% (76 cases); Tauc gap 13% low and 23% (31 cases, and 1 with no value). Over amorphous materials of all sorts, they were 1% high and 2% for 50 bond lengths, and 1% high and 13% for 53 coordination numbers. No formation energy or thermal conductivity was compared.", "properties": {"density": {"bar": "met", "least_change_taken_as_resolved": "12%"}, "Young's modulus": {"bar": "missed, with an error in a change of 21% (23% among films), against a bar of 11% and 64% for predicting no change", "least_change_taken_as_resolved": "26%"}, "refractive index": {"bar": "missed, with an error in a change of 4.1% among films, against a bar of 3.5% and 19% for predicting no change", "least_change_taken_as_resolved": "7%"}, "dielectric constant κ": {"bar": "missed, with an error in a change of 37% (45% among films), against a bar of 15% and 90% for predicting no change", "least_change_taken_as_resolved": "45%"}, "Tauc gap": {"bar": "missed, with an error in a change of 23%, against a bar of 9% and 39% for predicting no change", "least_change_taken_as_resolved": "26%"}, "mean bond length": {"bar": "missed, with an error in a change of 2.7% among films, against a bar of 2% and 22% for predicting no change", "least_change_taken_as_resolved": "4%"}, "mean coordination number": {"bar": "missed, with an error in a change of 13% (15% among films), against a bar of 10% and 69% for predicting no change", "least_change_taken_as_resolved": "17%"}}}, "atoms_in_the_cell": {"Al": 8, "N": 6, "O": 57, "Si": 19, "Zr": 8}, "density_g_per_cm3": 3.166, "youngs_modulus_gpa": 90.721, "mean_coordination": 4.429, "mean_bond_length_angstrom": 1.816, "formation_energy_ev_per_atom": -2.909, "static_dielectric_constant": 7.933, "refractive_index": 1.727, "tauc_gap_ev": 5.085, "bulk_modulus_gpa": 65.495, "shear_modulus_gpa": 35.741, "electronic_dielectric_constant": 2.916, "hse06_gap_between_levels_at_gamma_ev": 4.995, "failures": [], "structure_from_the_learned_potential": {"cubic_cell_side_angstrom": 10.984, "positions_angstrom": {"Al": [[6.941, 1.502, 3.667], [0.152, 8.712, 1.611], [5.901, 2.147, 0.562], [3.794, 10.074, 8.093], [9.101, 0.143, 5.174], [3.375, 0.229, 10.631], [6.294, 10.681, 9.646], [6.435, 0.069, 6.575]], "N": [[9.964, 7.167, 4.26], [10.909, 8.627, 10.83], [9.742, 5.147, 6.418], [2.196, 1.245, 0.567], [7.549, 9.612, 7.397], [5.927, 0.48, 4.768]], "O": [[0.167, 5.251, 8.786], [6.782, 6.131, 8.802], [4.645, 10.613, 6.625], [2.505, 9.292, 7.334], [2.683, 3.312, 9.319], [4.215, 6.556, 4.97], [1.838, 3.028, 4.687], [8.342, 7.16, 6.422], [1.286, 9.409, 4.483], [3.966, 6.125, 10.243], [9.245, 0.979, 8.561], [9.723, 9.332, 2.526], [9.24, 7.36, 9.273], [7.856, 3.257, 7.884], [6.237, 8.109, 5.368], [2.534, 2.128, 6.95], [1.357, 3.372, 2.107], [10.551, 10.897, 6.002], [4.036, 6.161, 7.65], [5.348, 7.665, 2.813], [8.471, 9.275, 4.852], [10.945, 6.901, 1.806], [8.012, 1.111, 6.254], [6.733, 1.341, 1.904], [4.13, 9.182, 4.456], [1.553, 4.599, 6.874], [7.328, 2.868, 10.718], [2.55, 9.694, 10.115], [9.253, 5.04, 2.806], [0.176, 9.659, 8.559], [5.134, 9.384, 9.097], [7.866, 7.472, 2.713], [6.158, 5.252, 6.198], [0.717, 5.19, 3.784], [4.492, 3.142, 0.819], [7.602, 3.127, 3.854], [7.023, 9.686, 1.944], [10.309, 2.968, 3.911], [7.876, 10.328, 10.407], [3.453, 0.722, 8.87], [3.112, 0.365, 4.219], [10.953, 7.624, 6.676], [9.189, 5.004, 0.003], [10.04, 2.741, 10.228], [6.319, 7.667, 0.37], [5.194, 0.58, 10.781], [6.565, 0.922, 8.276], [1.538, 7.39, 9.251], [0.951, 1.3, 8.976], [1.525, 9.909, 1.983], [3.9, 4.136, 5.909], [9.05, 2.776, 1.615], [10.622, 2.945, 7.595], [1.54, 5.155, 10.892], [0.897, 0.898, 3.073], [10.415, 0.353, 0.907], [8.571, 0.624, 3.569]], "Si": [[10.94, 4.51, 7.37], [10.495, 6.024, 3.122], [8.978, 3.467, 3.11], [2.464, 3.476, 6.066], [0.933, 0.564, 1.443], [1.167, 8.923, 9.698], [6.602, 8.129, 1.885], [10.488, 1.993, 8.894], [8.956, 8.318, 3.546], [4.984, 7.835, 4.375], [7.563, 8.563, 6.136], [2.392, 1.919, 8.532], [8.817, 3.423, 0.112], [1.784, 10.615, 3.598], [4.573, 5.578, 6.228], [4.446, 10.707, 4.928], [0.807, 3.556, 3.588], [9.879, 6.731, 5.911], [7.969, 1.68, 7.804]], "Zr": [[2.434, 5.597, 9.055], [10.636, 6.335, 10.495], [7.692, 5.184, 7.355], [2.569, 3.373, 0.552], [0.785, 9.402, 6.451], [8.427, 0.069, 1.566], [9.203, 9.254, 9.151], [5.416, 7.216, 9.638]]}}, "structure_relaxed_by_dft": {"cubic_cell_side_angstrom": 10.909, "positions_angstrom": {"Al": [[6.896, 1.52, 3.657], [0.143, 8.685, 1.566], [5.866, 2.125, 0.556], [3.761, 9.984, 8.059], [9.047, 0.176, 5.143], [3.356, 0.219, 10.587], [6.237, 10.58, 9.599], [6.378, 0.091, 6.538]], "N": [[9.918, 7.159, 4.217], [10.783, 8.571, 10.716], [9.692, 5.076, 6.306], [2.192, 1.286, 0.55], [7.506, 9.553, 7.362], [5.87, 0.499, 4.741]], "O": [[0.149, 5.183, 8.684], [6.707, 6.057, 8.847], [4.604, 10.539, 6.6], [2.489, 9.212, 7.266], [2.655, 3.287, 9.225], [4.155, 6.48, 4.982], [1.961, 3.046, 4.584], [8.309, 7.12, 6.37], [1.242, 9.321, 4.388], [3.87, 5.948, 10.23], [9.171, 0.946, 8.536], [9.632, 9.291, 2.475], [9.159, 7.256, 9.095], [7.835, 3.264, 7.88], [6.17, 8.05, 5.35], [2.505, 2.051, 6.872], [1.297, 3.38, 2.05], [10.509, 10.858, 5.95], [4.041, 6.18, 7.655], [5.259, 7.584, 2.808], [8.402, 9.238, 4.821], [10.898, 6.885, 1.774], [7.955, 1.126, 6.232], [6.687, 1.353, 1.905], [4.059, 9.117, 4.449], [1.572, 4.54, 6.794], [7.312, 2.777, 10.626], [2.516, 9.628, 10.031], [9.232, 5.02, 2.788], [0.147, 9.59, 8.449], [5.089, 9.286, 9.049], [7.788, 7.41, 2.704], [6.185, 5.285, 6.221], [0.766, 5.192, 3.776], [4.482, 3.141, 0.806], [7.561, 3.138, 3.857], [6.925, 9.624, 1.954], [10.275, 2.968, 3.942], [7.813, 10.223, 10.345], [3.465, 0.713, 8.826], [3.061, 0.381, 4.187], [0.022, 7.526, 6.633], [9.081, 4.976, 10.898], [10.018, 2.74, 10.149], [6.223, 7.602, 0.375], [5.156, 0.55, 10.746], [6.5, 0.92, 8.245], [1.513, 7.337, 9.158], [0.959, 1.233, 8.912], [1.518, 9.88, 1.92], [3.967, 4.067, 6.011], [9.021, 2.761, 1.622], [10.577, 2.869, 7.506], [1.45, 5.126, 10.794], [0.848, 0.921, 3.038], [10.326, 0.374, 0.847], [8.516, 0.644, 3.547]], "Si": [[10.874, 4.438, 7.268], [10.466, 6.015, 3.093], [8.944, 3.456, 3.119], [2.512, 3.42, 6.016], [0.909, 0.621, 1.399], [1.125, 8.865, 9.601], [6.515, 8.062, 1.886], [10.433, 1.947, 8.828], [8.879, 8.28, 3.512], [4.908, 7.766, 4.369], [7.506, 8.506, 6.097], [2.385, 1.875, 8.465], [8.778, 3.386, 0.113], [1.747, 10.555, 3.541], [4.593, 5.55, 6.252], [4.396, 10.647, 4.906], [0.838, 3.556, 3.562], [9.839, 6.671, 5.847], [7.907, 1.683, 7.786]], "Zr": [[2.372, 5.533, 8.95], [10.547, 6.297, 10.402], [7.709, 5.207, 7.405], [2.565, 3.408, 0.536], [0.788, 9.322, 6.368], [8.355, 0.069, 1.541], [9.101, 9.173, 9.034], [5.281, 7.103, 9.594]]}}, "run_times": ["melt and quench on the learned potential PET-MAD-S 1.6 (with VASP's single points, to correct its pressure), 6 runs (98 to 104 atoms): 5,501 to 5,836 s each on 4 vCPUs (AMD EPYC).", "r²SCAN+rVV10 relaxation in VASP, 6 runs (98 to 104 atoms): 356 to 643 s each on 16 vCPUs (AMD EPYC, Intel Xeon).", "r²SCAN response to a field in VASP, 4 runs (98 to 101 atoms): 844 to 1,912 s each on 16 vCPUs (AMD EPYC, Intel Xeon).", "r²SCAN response to a field in VASP (again, by damped steps, as the Born charges had missed their sum rule), 2 runs (98 to 101 atoms): 1,842 to 2,922 s each on 16 vCPUs (AMD EPYC).", "r²SCAN+rVV10 force constants in VASP, 4 runs (98 to 101 atoms): 401 to 622 s each on 16 vCPUs (AMD EPYC, Intel Xeon).", "r²SCAN+rVV10 elastic constants in VASP, 6 runs (98 to 104 atoms): 624 to 1,229 s each on 16 vCPUs (AMD EPYC, Intel Xeon).", "HSE06 levels in VASP, 4 runs (98 to 101 atoms): 142 to 202 s each on 16 vCPUs (AMD EPYC, Intel Xeon).", "r²SCAN optical spectrum in VASP, 4 runs (98 to 101 atoms): 454 to 698 s each on 16 vCPUs (AMD EPYC, Intel Xeon)."]}